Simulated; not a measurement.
{"step": "Co(CH2CHCH2)(CO)3* → Co(CH2CHCH2)(CO)2* + CO*", "covered_by": "Si*, 22 in the cell, or 14.1 a nm²", "face": "CoSi(100)", "about": "Part of a network of reactions for the thermal atomic layer deposition of CoSi on itself. The slab was cut from the crystal at rev-vdW-DF2's lattice (a = 4.419 Å), and is 7.5 Å thick, with its lowest 50% of atoms held and Co and Si outermost. In rev-vdW-DF2 it had the lowest surface energy, by only 1 to 3%, of 29 endings of 6 low-index faces that aren't polar, each in its smallest cell, at chemical potentials midway between those of the film's equilibria with its two neighbouring solids. In rev-vdW-DF2's tests of this slab with Cl, CO and an adatom, a finer k-mesh than the energies' moved an energy of adsorption by up to 0.008 eV (0.5%), a wider cell (where the site was the same) by 0.005 eV (0.3%), and more held layers by 0.01 eV (0.7%), where the percentages are of those energies' mean size. The clean slab has no moment in rev-vdW-DF2, but r²SCAN+rVV10 has a magnetic state that is 20 meV an atom lower, which isn't used.", "method": "Plane-wave PAW DFT in our DFT code. rev-vdW-DF2 made the structures and vibrations, from starts that learned potentials proposed, and r²SCAN+rVV10, optB88-vdW and RPBE are single points on those structures. optB88-vdW is close kin to rev-vdW-DF2, so their agreement shows little. RPBE has no dispersion, so it binds large fragments too weakly, to the slab and to each other. A star marks what is adsorbed. Energies are electronic, with no zero-point energy unless they say so. PET-MAD ran with D3 dispersion. The slab is Co64Si64, with its lowest 64 atoms held, in a cell of 1.56 nm² by 30 Å, with a dipole correction. Its k-mesh is 2×2 shifted for structures and 2×2 shifted for energies, which are extrapolated from a Gaussian smearing of 0.2 eV. Each energy had a search for lower electronic states. rev-vdW-DF2's also tested for a magnet, and the other methods have spin only where it found one. In a bond or a structure the slab's atoms are marked (s) and the layer's (l), and z is from the slab's highest atom under the layer alone. Atoms count as bonded within 1.22 times the sum of their covalent radii plus 0.1 Å, and hollows of different stacking aren't told apart. Wavenumbers are with the slab held still, so by the reduced mass the stretch of a bond to one of its atoms is too low, by up to about half where that atom is much the lighter. The layer is held still too, so the stretch of a heavy atom's bond to one of its light atoms can be several times too low. The layer serves as the surface. Its atoms stay near their places in the lowest arrangement found in which all touch the slab, and none of the slab's moves by over about 1.8 Å. Each energy is taken against that layer alone. Whatever the equation names is added to the whole layer. Whether such a layer would form, or last at a process's temperature, isn't tested here. Each reactant and product is at its lowest found, in a cell of its own with the whole layer. But Co(CH2CHCH2)(CO)3* was sought by landing the free molecule, so a lower form may lie behind a barrier. A path may pass through such a form, and the values still count from the given one.", "the_layer_alone_in_rev-vdW-DF2": {"copies_by_their_bonds": {"Si to 1 Co and 1 Si": 10, "Si to 2 Co and 2 Si": 4, "Si to 2 Co and 3 Si": 2, "Si to 1 Co": 2, "Si to 2 Co and 1 Si": 2, "Si to 1 Si": 2}, "contacts_of_bonding_length_between_copies": {"Si–Si": 30}}, "search": "The learned potential PET-MAD began 18 scans and 40 guesses with the bonds half made, and refined the lowest. Another search began from a low pose of Co(CH2CHCH2)(CO)3* that DFT had relaxed. DFT tried only the lowest few paths, and a lower one may exist. Moves between sites are taken to be faster than the step.", "known_errors": ["Against 15 barriers of small molecules on Ru, Rh, Ir and NiAl, derived from measurements (three are those of functionals that match molecular beams, one of them RPBE), the mean absolute error was 0.41 eV (46% of the mean size) in rev-vdW-DF2, 0.50 (55%) in r²SCAN+rVV10, 0.35 (39%) in optB88-vdW and 0.16 (18%) in RPBE. On average rev-vdW-DF2 put the 7 from the gas 0.56 eV (77%) too low, the 5 splittings on the surface 0.29 eV (31%) too low and the 3 recombinations 0.28 eV (22%) too high. In rev-vdW-DF2, 29 differences between them of over 0.2 eV (0.87 on average) were 58% off, and 86% had the right sign. So rev-vdW-DF2 missed our pass mark (0.2 eV and 25%, with differences under 50% off and 85% right in sign). RPBE met it. Trends between faces are barely tested. No measured case had a halogen, a precursor or a large ligand, or was on Mo or a silicide.", "In all 26 whole reactions that were checked against tabulated enthalpies (of metal halides, carbonyls and RuO₄), all four methods put the way from the gaseous precursor to the film too far uphill, by a mean 1.6 to 1.9 eV a molecule (47% to 57% of the mean size). Their spread doesn't show this error, and how it's shared among the steps is unknown.", "That check is of clean faces. Among spectators only two values were checked, water's binding among O on Ru and CO's barrier to burning among O on Rh (with 0.44 of a layer, against the measured 0.5), and the mean absolute error was 0.18 eV (20% of the mean size) in rev-vdW-DF2, 0.33 (37%) in r²SCAN+rVV10, 0.18 (21%) in optB88-vdW and 0.27 (30%) in RPBE. These are too few for a pass.", "A lower arrangement may exist. A fragment that is no step's reactant has seldom had such a start.", "Of 161 random states and tops on covered faces, a search twice as long from another seed found one lower by over 0.1 eV for 29 (18%), by 1.12 eV at most, and only a higher one for 25. It found one for 1 of the 2 that had none.", "In 14 random cases with no spin in the narrower cells, VASP's r²SCAN+rVV10 gave the saddles' heights over their two ends within 0.008 eV of this program's on average (1.0% of their mean size), and 0.04 eV at worst."], "outcome": "The top is a saddle that was converged on DFT's forces, with a negative curvature along its mode. DFT relaxations from its two sides gave the structures before and after it. Those could stop at 0.05 eV/Å, so either may be a shelf and no true minimum.", "top_above_the_reactants_eV": {"covered": {"rev-vdW-DF2": 0.15, "r²SCAN+rVV10": 0.17, "optB88-vdW": 0.11, "RPBE": 0.04, "range": "0.13 eV, 111% of their mean size (0.06 eV without RPBE)"}, "clean": {"rev-vdW-DF2": 0.36, "r²SCAN+rVV10": 0.41, "optB88-vdW": 0.27, "RPBE": 0.05}}, "top_above_the_free_molecule_eV": {"covered": {"rev-vdW-DF2": -0.92, "r²SCAN+rVV10": -1.01, "optB88-vdW": -1.14, "RPBE": 0.41, "range": "1.55 eV, 178% of their mean size (0.22 eV without RPBE)", "signs": "differ, but only by RPBE's"}, "clean": {"rev-vdW-DF2": -1.65, "r²SCAN+rVV10": -1.93, "optB88-vdW": -1.68, "RPBE": -0.12}}, "rise_of_the_top_from_the_clean_face_eV": {"rev-vdW-DF2": 0.73, "r²SCAN+rVV10": 0.92, "optB88-vdW": 0.53, "RPBE": 0.53, "range": "0.39 eV, 58% of their mean size (0.39 eV without RPBE)", "signs": "agree"}, "rates": {"about": "By transition-state theory, at kT/h over the highest in free energy of the top and the two sides, with no tunnelling, diffusion or count of equivalent paths. Where two fragments meet, a constant is per site, and is to be multiplied by both coverages. The adsorbate's atoms vibrate harmonically on a rigid slab, with imaginary modes and those under 50 cm⁻¹ raised to that, which understates the entropy of what is loosely bound. They leave out the layer's own vibrations and the entropy of its arrangements. The products apart have no energy here, so no rise to them is counted.", "°C": [200, 300, 400], "forward": {"rev-vdW-DF2_zero_point_change_to_the_top_eV": -0.03, "rev-vdW-DF2_prefactor_over_the_top_at_300_°C_per_s": "1.4e+13", "log10_rate_constant_per_s": {"rev-vdW-DF2": [11.8, 12.1, 12.3], "r²SCAN+rVV10": [11.6, 11.9, 12.1], "optB88-vdW": [12.2, 12.4, 12.6], "RPBE": [13.0, 13.1, 13.1], "range": [1.4, 1.2, 1.0], "range_without_RPBE": [0.6, 0.5, 0.5]}}, "from_the_gas": {"about": "Of an ideal gas that is trapped at every collision, and then either leaves or takes this step, on 15 sites a nm².", "collisions_per_site_and_s_at_10_Pa": [6000.0, 5400.0, 5000.0], "log10_chance_per_collision": {"rev-vdW-DF2": [0.0, 0.0, 0.0], "r²SCAN+rVV10": [0.0, 0.0, 0.0], "optB88-vdW": [0.0, 0.0, 0.0], "RPBE": [-10.5, -9.7, -9.0], "range": [10.5, 9.7, 9.0], "range_without_RPBE": [0.0, 0.0, 0.0]}}}, "in_rev-vdW-DF2": {"apart": {"Co(CH2CHCH2)(CO)3*": "Co to 2 Si; C to 1 Si (×2)"}, "along_the_path": {"before": {"eV_against_the_top_on_the_structures_mesh": -0.13, "parting_Co1–C14_Å": 2.13, "bonded": "Co to 2 Si; C to 1 Si (×2)"}, "top": {"eV_against_the_top_on_the_structures_mesh": 0.0, "parting_Co1–C14_Å": 2.98, "bonded": "Co to 2 Si; C to 1 Si (×2)"}, "after": {"eV_against_the_top_on_the_structures_mesh": -0.43, "parting_Co1–C14_Å": 5.47, "bonded": "Co to 2 Si; C to 1 Si; C to 2 Si"}}, "at_the_top": {"bonds_to_the_slab_Å": {"Co1–Si(l)": [2.31, 2.38], "C7–Si(l)": [1.9], "C14–Si(l)": [2.0]}, "own_bonds_Å": {"Co1–C2": 2.12, "Co1–C5": 2.22, "C2–C5": 1.4, "C5–C7": 1.5, "Co1–C10": 1.76, "C10–O11": 1.17, "Co1–C12": 1.77, "C12–O13": 1.16, "C14–O15": 1.16}, "bader_charge_e": -1.44, "bader_charges_e": {"Co1": 0.27, "C2": -0.09, "C5": -0.09, "C7": -0.63, "C10": 0.82, "O11": -1.15, "C12": 0.83, "O13": -1.13, "C14": 0.66, "O15": -1.07}, "work_function_eV": {"the_layer_alone": 4.49, "with_it": 4.47}, "wavenumbers_cm-1": "52i 39 60 68 73 87 106 118 127 145 177 215 223 277 297 303 378 404 412 452 481 501 533 546 598 710 755 884 913 952 1013 1107 1167 1226 1363 1396 1493 1891 1903 1949 2911 2962 3036 3041 3117", "structure_Å": "Co1 0.00 0.00 3.84; C2 0.41 0.72 5.79; H3 -0.14 1.63 6.03; H4 0.21 -0.12 6.46; C5 1.62 0.83 5.11; H6 2.33 0.00 5.17; C7 2.21 2.16 4.73; H8 1.51 2.97 4.95; H9 3.13 2.35 5.31; C10 -1.46 0.97 3.94; O11 -2.38 1.67 4.12; C12 0.20 -1.66 4.42; O13 0.36 -2.74 4.82; C14 -2.44 -1.67 3.50; O15 -2.76 -2.14 4.51; Si(l) 0.69 -1.03 1.89; Si(l) 0.54 1.39 1.98; Si(l) 2.61 2.22 2.88; Si(l) -3.05 -1.45 1.60"}}, "notes": ["On the clean face, the Co–C distance is already 2.38 Å in the minimum before the saddle, which is past what counts as a bond.", "In RPBE the reactant lies above the free molecule at this structure, so barriers and rates from that state mean little there."], "doubts": ["Some of these results are doubtful; see the notes after them."], "notes_on_the_results": {"doubts": ["Co(CH2CHCH2)(CO)3* moves an atom of the slab or the layer by 0.99 Å, so it doesn't simply lie on the face as that was cut.", "Co(CH2CHCH2)(CO)3* on the clean face has a moment, but r²SCAN+rVV10 would make the whole slab a magnet. So that method ran without spin, and its energy includes rev-vdW-DF2's change with spin, of -0.00 eV.", "In rev-vdW-DF2 2 of 6 starts of Co(CH2CHCH2)(CO)3* on the clean face didn't stay as they were. The lowest of those became Co(CH2CHCH2)(CO)2* + CO*, 0.00 eV below the given state, which may be short-lived.", "The top moves an atom of the slab or the layer by 0.96 Å, so it doesn't simply lie on the face as that was cut."]}, "run_times": ["a search for a fragment's layers with the learned potential PET-MAD (160 atoms): 7,965 s on 16 vCPUs (AMD EPYC).", "anneals by molecular dynamics, and relaxations with a learned potential, and not DFT (150 atoms): 121 s on one shared H100.", "relaxations with a learned potential, and not DFT (150 atoms): 2 s on one shared H100.", "rev-vdW-DF2 relaxation of a slab in our DFT code, 5 runs (150 atoms): 144 to 470 s each on 16 vCPUs (AMD EPYC, Intel Xeon).", "rev-vdW-DF2 single point on a slab in our DFT code, with a search for lower electronic states, 4 runs (150 to 165 atoms): 52 to 1,332 s each on 16 vCPUs (AMD EPYC, Intel Xeon).", "a search for a fragment's poses with the learned potential PET-MAD (165 atoms): 1,883 s on 16 vCPUs (Intel Xeon).", "a search for a step's saddles with the learned potential PET-MAD, 2 runs (165 atoms): 4,027 to 7,749 s each on 16 vCPUs (AMD EPYC, Intel Xeon).", "rev-vdW-DF2 search for a saddle and its ends in our DFT code, with the learned potential PET-MAD choosing the steps, 2 runs (165 atoms): 3,926 to 8,205 s each on 16 vCPUs (Intel Xeon).", "r²SCAN+rVV10 single point on a slab in our DFT code, with a search for lower electronic states, 2 runs (150 to 165 atoms): 387 to 496 s each on 16 vCPUs (Intel Xeon).", "optB88-vdW single point on a slab in our DFT code, with a search for lower electronic states, 2 runs (150 to 165 atoms): 60 to 150 s each on 16 vCPUs (AMD EPYC, Intel Xeon).", "RPBE single point on a slab in our DFT code, with a search for lower electronic states, 2 runs (150 to 165 atoms): 80 to 87 s each on 16 vCPUs (Intel Xeon).", "rev-vdW-DF2 force constants of an adsorbate by finite differences in our DFT code, 3 runs (165 atoms): 2,454 to 4,419 s each on 16 vCPUs (Intel Xeon)."]}